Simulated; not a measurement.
{"material": "YSb on AlGaAs₂(110)", "family": "semiconductors under one contact", "design": {"semiconductor": "AlGaAs2", "face": "(110)", "contact": "YSb"}, "name": "YSb on AlGaAs₂(110)", "semiconductor": "AlGaAs2", "semiconductor_face": "(110)", "contact": "YSb", "contact_structure": "rock salt", "contact_space_group": "Fm-3m", "spin": "none, so any magnetic order is left out", "terminating_element": null, "segregated_element": null, "method": "Periodic cells of alternating semiconductor and contact, each with two interfaces and its own orientation of the contact, which takes the strain. The learned potential PET-MAD chose each cell's endings and arrangement. Our DFT code then relaxed all but the semiconductor's middle in r²SCAN (PAW, 480 eV). A barrier joins r²SCAN's Fermi level to the bulk's HSE06 band edges through the electrostatic potential in that middle, with spin–orbit coupling in the valence edge. It and the interface energy are means of the cell's two interfaces. The interface energy is against the bulk semiconductor and the strained contact, whose strain energy is the learned potential's, at the chemical potentials given, which are in the middle of any range that is left free, and against the pure element for any added atoms. That with no reservoir has each cell at the potentials that favour it least, of those that the two crystals allow with the difference between the two mixed elements held as given. A relaxation has settled once its forces are under 0.12 eV/Å and the next step promises under 0.03 eV, or once they are under 0.35 eV/Å and two steps have gained under 0.03 eV.", "check_against_measurements": {"summary": "The calculated electron barriers were compared with 84 published values, for cleanly laid metals and a few silicides on 16 semiconductors, and their difference between two semiconductors under one contact was 0.42 eV off (root mean square), or 0.38 eV without two partly finished cases. Diamond, SiC, GaN and ZnO were then set aside, as their barriers had been 0.6 to 1.2 eV off in separate checks of changing the contact, and on the other eleven it was 0.30 eV off, against 0.58 eV for predicting none, with barriers that were 0.16 eV too low on average, and nearly 0.4 eV on ZnS, ZnTe and CdTe. The difference between two contacts on one III–V crystal was worse than predicting none, and so was that between two nitrides or other such compounds on Si or Ge. On Ge, counting a later comparison, six of the seven contacts that were calculated under 0.35 eV measure 0.49 to 0.60. The ordered alloys, InAs, GaSb, AlSb, AlP, BP, BAs, BeTe, CdSe, the polar faces of CdS, compound contacts on any of these but Si and Ge, hole barriers, interface energies and the effect of changing the face are unchecked.", "properties": {"electron barrier": {"bar": "missed, with an error in a change of 0.42 eV, against a bar of 0.40 and 1.50 for predicting no change, once two partly finished cases are counted", "least_change_taken_as_resolved": "0.45 eV"}}, "failed": {"a barrier's change between two contacts on one III–V crystal": "an error in a change of 0.22 eV, against a bar of 0.40 and 0.17 for predicting no change", "a barrier's change between two nitrides or other such compounds on Si or Ge": "an error in a change of 0.36 eV, against a bar of 0.40 and 0.26 for predicting no change"}}, "notes": ["arsenic's chemical potential is against its layers as r²SCAN relaxed them, which lie much further apart than in grey arsenic", "every interface is clean and at 0 K; the search lets the outer 3 to 4 Å of each crystal mix, which for a reactive metal can take up most or all of the contact, as that may be only 11 Å thick", "the search is short and can miss the lowest arrangement, and the barriers have no image lowering or band bending", "the k-mesh is shifted to leave out the zone's centre, so states at a band's very edge aren't sampled; a negative barrier means that the Fermi level lies in the band, and its size is rough", "VASP supplied the band edges' small steps from the k-mesh to the true extrema, and the spin–orbit shift", "the two mixed elements' chemical potentials differ as the energies of formation of AlAs and GaAs do, or as nearly as the contact allows", "AlGaAs₂ is an ordered crystal, which stands for the alloy with equal parts", "a parent compound's calculated gap is 0.2 to 0.4 eV too narrow, so this crystal's is probably narrower than the real alloy's"], "caution": "Some of these results are doubtful; see the notes after them.", "electron_barrier_eV": 1.04, "hole_barrier_eV": 0.7, "hse06_band_gap_eV": 1.74, "interface_energy_J_per_m2": 0.6, "interface_energy_with_no_reservoir_J_per_m2": 1.28, "values_are": "means over the cells", "cells_without_a_result": 0, "barrier_standard_error_eV": 0.08, "barrier_standard_error_is": "from the 0.14 eV by which such a contact's cells usually scatter", "chemical_potentials_against_the_elements_eV": {"Al": -0.79, "Ga": -0.45, "As": -0.45, "Y": -1.42, "Sb": -1.42}, "cells": [{"contact_face": "(111)", "contact_strains_percent": [5.6, 3.3], "area_angstrom2": 91.0, "formula": "Al23As52Ga24Sb20Y25", "electron_barrier_eV": 1.17, "hole_barrier_eV": 0.57, "interface_energy_J_per_m2": 0.47, "rough_electron_barriers_at_the_semiconductors_upper_and_lower_faces_from_the_field_in_its_middle_eV": [1.29, 1.04], "k_mesh": [4, 2, 1], "largest_force_eV_per_angstrom": 0.05, "relaxation_settled": true, "thickest_mixed_layer_angstrom": 0.5, "contact_atoms": 45, "contact_atoms_over_3.6_angstrom_from_the_semiconductors": 33, "structure_from_the_learned_potential": {"lattice_angstrom": [[-8.029, 0.0, 0.0], [-4.015, -11.333, 0.0], [-1.868, -2.776, 40.315]], "species": ["Sb", "Sb", "Sb", "Sb", "Sb", "Y", "Y", "As", "Y", "Y", "Y", "As", "As", "As", "As", "Al", "Al", "As", "As", "As", "Ga", "Ga", "As", "Ga", "Ga", "Al", "Al", "Al", "Al", "As", "As", "As", "As", "Ga", "As", "Ga", "As", "Ga", "As", "Ga", "As", "Al", "Al", "Al", "Al", "As", "As", "As", "As", "Ga", "As", "Ga", "As", "Ga", "As", "Ga", "As", "Al", "Al", "Al", "Al", "As", "As", "As", "As", "Ga", "As", "Ga", "As", "Ga", "As", "Ga", "As", "Al", "Al", "Al", "Al", "As", "As", "As", "As", "Ga", "As", "Ga", "As", "Ga", "As", "Ga", "As", "As", "As", "As", "As", "Al", "Al", "Al", "Al", "Ga", "Ga", "Ga", "As", "As", "Ga", "As", "As", "As", "As", "Al", "As", "Y", "Y", "Y", "Y", "Y", "Sb", "Sb", "Sb", "Sb", "Sb", "Y", "Y", "Y", "Y", "Y", "Sb", "Sb", "Sb", "Sb", "Sb", "Y", "Y", "Y", "Y", "Y", "Sb", "Sb", "Sb", "Sb", "Sb", "Y", "Y", "Y", "Y", "Y"], "cartesian_positions_angstrom": [[-5.214, -7.85, -15.497], [-9.076, -10.087, -15.478], [-1.31, -1.352, -15.53], [-5.132, -3.298, -15.326], [-9.183, -5.564, -15.252], [-6.658, -0.833, -14.026], [-6.378, -5.594, -13.787], [-4.353, -9.564, -13.595], [-10.046, -7.951, -13.308], [-6.771, -10.897, -13.605], [-2.498, -3.554, -13.015], [-3.978, -6.203, -12.239], [-4.276, -1.397, -12.116], [-7.733, -7.219, -11.958], [-8.367, -1.611, -11.956], [-5.465, -8.163, -11.794], [-6.249, -2.535, -11.348], [-10.097, -9.768, -10.34], [-1.956, -4.166, -10.162], [-5.927, -9.914, -10.085], [-4.115, 0.13, -10.077], [-8.101, -5.747, -9.969], [-6.054, -4.336, -9.822], [-7.949, -0.022, -9.993], [-3.903, -5.565, -9.882], [-10.067, -8.599, -8.133], [-1.979, -2.849, -8.087], [-6.04, -8.516, -8.035], [-6.003, -2.765, -7.947], [-3.977, -1.372, -8.081], [-4.017, -7.131, -8.012], [-8.073, -7.156, -7.986], [-8.02, -1.414, -7.985], [-8.029, -5.667, -6.022], [-10.037, -9.911, -6.022], [-4.015, -5.667, -6.022], [-6.022, -9.911, -6.022], [-4.015, 0.0, -6.022], [-6.022, -4.245, -6.022], [0.0, 0.0, -6.022], [-2.007, -4.245, -6.022], [-10.037, -8.5, -4.015], [-6.022, -8.5, -4.015], [-6.022, -2.833, -4.015], [-2.007, -2.833, -4.015], [-8.029, -7.089, -4.015], [-4.015, -7.089, -4.015], [-4.015, -1.422, -4.015], [-8.029, -1.422, -4.015], [-8.029, -5.667, -2.007], [-10.037, -9.911, -2.007], [-4.015, -5.667, -2.007], [-6.022, -9.911, -2.007], [-4.015, 0.0, -2.007], [-6.022, -4.245, -2.007], [0.0, 0.0, -2.007], [-2.007, -4.245, -2.007], [-10.037, -8.5, 0.0], [-6.022, -8.5, 0.0], [-6.022, -2.833, 0.0], [-2.007, -2.833, 0.0], [-8.029, -7.089, 0.0], [-4.015, -7.089, 0.0], [-4.015, -1.422, 0.0], [-8.029, -1.422, 0.0], [-8.029, -5.667, 2.007], [-10.037, -9.911, 2.007], [-4.015, -5.667, 2.007], [-6.022, -9.911, 2.007], [-4.015, 0.0, 2.007], [-6.022, -4.245, 2.007], [0.0, 0.0, 2.007], [-2.007, -4.245, 2.007], [-10.037, -8.5, 4.015], [-6.022, -8.5, 4.015], [-6.022, -2.833, 4.015], [-2.007, -2.833, 4.015], [-8.029, -7.089, 4.015], [-4.015, -7.089, 4.015], [-4.015, -1.422, 4.015], [-8.029, -1.422, 4.015], [-8.029, -5.667, 6.022], [-10.037, -9.911, 6.022], [-4.015, -5.667, 6.022], [-6.022, -9.911, 6.022], [-4.015, 0.0, 6.022], [-6.022, -4.245, 6.022], [0.0, 0.0, 6.022], [-2.007, -4.245, 6.022], [-8.026, -7.193, 7.922], [-4.021, -1.429, 7.989], [-8.03, -1.37, 8.048], [-4.022, -7.075, 8.025], [-6.069, -2.801, 8.04], [-1.959, -2.801, 8.044], [-10.08, -8.526, 8.049], [-5.985, -8.591, 8.125], [-8.023, -5.661, 9.772], [-4.015, -5.389, 9.81], [-3.949, 0.053, 9.937], [-10.228, -10.029, 10.08], [-6.134, -4.149, 10.069], [-8.146, -0.354, 10.339], [-1.885, -4.06, 10.176], [-5.961, -9.913, 10.246], [-8.135, -7.428, 11.508], [-4.199, -1.71, 11.604], [-10.403, -8.209, 11.734], [-4.048, -6.492, 11.958], [-1.704, -1.471, 12.686], [-9.531, -5.417, 12.725], [-5.911, -8.417, 12.821], [-5.357, -3.905, 12.84], [-9.726, -11.132, 12.822], [-10.942, -8.652, 14.441], [-7.085, -1.808, 14.531], [-7.042, -10.692, 14.556], [-6.977, -6.045, 14.635], [-2.916, -3.695, 14.723], [-4.378, -1.566, 16.372], [-4.344, -10.776, 16.23], [-8.324, -8.406, 16.259], [-4.294, -6.182, 16.211], [-8.309, -3.92, 16.372], [-9.714, -10.669, 18.017], [-5.636, -8.432, 17.962], [-9.707, -6.2, 18.017], [-5.633, -3.909, 18.029], [-1.67, -1.611, 18.035], [-2.994, -3.892, 19.733], [-7.03, -1.636, 19.742], [-7.005, -10.673, 19.723], [-11.037, -8.447, 19.736], [-7.003, -6.178, 19.727], [-4.368, -1.598, 21.442], [-4.372, -10.697, 21.486], [-8.301, -8.446, 21.48], [-4.332, -6.174, 21.426], [-8.399, -3.891, 21.467], [-9.663, -6.224, 23.198], [-5.713, -3.916, 23.086], [-1.792, -1.611, 23.213], [-9.757, -10.617, 23.172], [-5.572, -8.353, 23.228]]}, "structure_relaxed_in_r2scan": {"lattice_angstrom": [[-8.029, 0.0, 0.0], [-4.015, -11.333, 0.0], [-1.857, -2.764, 40.345]], "species": ["Sb", "Sb", "Sb", "Sb", "Sb", "Y", "Y", "As", "Y", "Y", "Y", "As", "As", "As", "As", "Al", "Al", "As", "As", "As", "Ga", "Ga", "As", "Ga", "Ga", "Al", "Al", "Al", "Al", "As", "As", "As", "As", "Ga", "As", "Ga", "As", "Ga", "As", "Ga", "As", "Al", "Al", "Al", "Al", "As", "As", "As", "As", "Ga", "As", "Ga", "As", "Ga", "As", "Ga", "As", "Al", "Al", "Al", "Al", "As", "As", "As", "As", "Ga", "As", "Ga", "As", "Ga", "As", "Ga", "As", "Al", "Al", "Al", "Al", "As", "As", "As", "As", "Ga", "As", "Ga", "As", "Ga", "As", "Ga", "As", "As", "As", "As", "As", "Al", "Al", "Al", "Al", "Ga", "Ga", "Ga", "As", "As", "Ga", "As", "As", "As", "As", "Al", "As", "Y", "Y", "Y", "Y", "Y", "Sb", "Sb", "Sb", "Sb", "Sb", "Y", "Y", "Y", "Y", "Y", "Sb", "Sb", "Sb", "Sb", "Sb", "Y", "Y", "Y", "Y", "Y", "Sb", "Sb", "Sb", "Sb", "Sb", "Y", "Y", "Y", "Y", "Y"], "cartesian_positions_angstrom": [[-5.18, -7.933, -15.5], [-9.098, -10.091, -15.474], [-1.32, -1.347, -15.535], [-5.148, -3.299, -15.305], [-9.186, -5.579, -15.276], [-6.681, -0.807, -14.014], [-6.407, -5.64, -13.836], [-4.336, -9.556, -13.533], [-10.051, -7.902, -13.336], [-6.758, -10.856, -13.627], [-2.524, -3.549, -13.046], [-4.002, -6.172, -12.259], [-4.284, -1.368, -12.122], [-7.724, -7.255, -11.945], [-8.382, -1.599, -11.932], [-5.454, -8.154, -11.788], [-6.252, -2.514, -11.358], [-10.095, -9.758, -10.331], [-1.95, -4.173, -10.16], [-5.921, -9.916, -10.083], [-4.114, 0.129, -10.079], [-8.094, -5.751, -9.985], [-6.059, -4.324, -9.844], [-7.933, -0.014, -9.98], [-3.91, -5.548, -9.893], [-10.07, -8.594, -8.126], [-1.974, -2.849, -8.086], [-6.037, -8.516, -8.031], [-6.004, -2.765, -7.948], [-3.974, -1.37, -8.085], [-4.018, -7.122, -8.021], [-8.073, -7.148, -7.994], [-8.018, -1.411, -7.981], [-8.029, -5.667, -6.022], [-10.037, -9.911, -6.022], [-4.015, -5.667, -6.022], [-6.022, -9.911, -6.022], [-4.015, 0.0, -6.022], [-6.022, -4.245, -6.022], [0.0, 0.0, -6.022], [-2.007, -4.245, -6.022], [-10.037, -8.5, -4.015], [-6.022, -8.5, -4.015], [-6.022, -2.833, -4.015], [-2.007, -2.833, -4.015], [-8.029, -7.089, -4.015], [-4.015, -7.089, -4.015], [-4.015, -1.422, -4.015], [-8.029, -1.422, -4.015], [-8.029, -5.667, -2.007], [-10.037, -9.911, -2.007], [-4.015, -5.667, -2.007], [-6.022, -9.911, -2.007], [-4.015, 0.0, -2.007], [-6.022, -4.245, -2.007], [0.0, 0.0, -2.007], [-2.007, -4.245, -2.007], [-10.037, -8.5, 0.0], [-6.022, -8.5, 0.0], [-6.022, -2.833, 0.0], [-2.007, -2.833, 0.0], [-8.029, -7.089, 0.0], [-4.015, -7.089, 0.0], [-4.015, -1.422, 0.0], [-8.029, -1.422, 0.0], [-8.029, -5.667, 2.007], [-10.037, -9.911, 2.007], [-4.015, -5.667, 2.007], [-6.022, -9.911, 2.007], [-4.015, 0.0, 2.007], [-6.022, -4.245, 2.007], [0.0, 0.0, 2.007], [-2.007, -4.245, 2.007], [-10.037, -8.5, 4.015], [-6.022, -8.5, 4.015], [-6.022, -2.833, 4.015], [-2.007, -2.833, 4.015], [-8.029, -7.089, 4.015], [-4.015, -7.089, 4.015], [-4.015, -1.422, 4.015], [-8.029, -1.422, 4.015], [-8.029, -5.667, 6.022], [-10.037, -9.911, 6.022], [-4.015, -5.667, 6.022], [-6.022, -9.911, 6.022], [-4.015, 0.0, 6.022], [-6.022, -4.245, 6.022], [0.0, 0.0, 6.022], [-2.007, -4.245, 6.022], [-8.027, -7.189, 7.921], [-4.015, -1.42, 7.999], [-8.022, -1.355, 8.052], [-4.014, -7.068, 8.025], [-6.068, -2.796, 8.036], [-1.945, -2.79, 8.04], [-10.076, -8.52, 8.042], [-5.986, -8.577, 8.124], [-8.015, -5.668, 9.78], [-3.997, -5.378, 9.812], [-3.954, 0.063, 9.951], [-10.242, -10.033, 10.064], [-6.125, -4.16, 10.053], [-8.151, -0.346, 10.363], [-1.861, -4.049, 10.176], [-5.945, -9.903, 10.225], [-8.137, -7.459, 11.502], [-4.193, -1.719, 11.61], [-10.416, -8.222, 11.733], [-4.057, -6.498, 11.95], [-1.705, -1.533, 12.719], [-9.536, -5.442, 12.71], [-5.911, -8.417, 12.811], [-5.384, -3.894, 12.842], [-9.683, -11.119, 12.818], [-10.952, -8.668, 14.445], [-7.072, -1.777, 14.55], [-7.031, -10.707, 14.556], [-6.97, -6.058, 14.65], [-2.923, -3.733, 14.728], [-4.364, -1.598, 16.369], [-4.366, -10.765, 16.236], [-8.337, -8.427, 16.234], [-4.284, -6.174, 16.216], [-8.324, -3.912, 16.339], [-9.705, -10.678, 18.018], [-5.643, -8.441, 17.969], [-9.694, -6.206, 18.03], [-5.643, -3.91, 18.047], [-1.666, -1.619, 18.053], [-3.01, -3.904, 19.726], [-7.024, -1.624, 19.728], [-7.021, -10.679, 19.726], [-11.038, -8.439, 19.724], [-6.999, -6.19, 19.707], [-4.364, -1.608, 21.464], [-4.366, -10.685, 21.503], [-8.303, -8.441, 21.518], [-4.338, -6.177, 21.454], [-8.381, -3.907, 21.458], [-9.68, -6.203, 23.212], [-5.724, -3.907, 23.103], [-1.745, -1.656, 23.163], [-9.756, -10.647, 23.15], [-5.582, -8.348, 23.23]]}}, {"contact_face": "(110)", "contact_strains_percent": [5.6, 5.4], "area_angstrom2": 91.0, "formula": "Al22As51Ga24Sb16Y21", "electron_barrier_eV": 1.01, "hole_barrier_eV": 0.73, "interface_energy_J_per_m2": 0.48, "k_mesh": [4, 2, 1], "largest_force_eV_per_angstrom": 0.072, "relaxation_settled": true, "thickest_mixed_layer_angstrom": 0.4, "contact_atoms": 37, "contact_atoms_over_3.6_angstrom_from_the_semiconductors": 21, "structure_from_the_learned_potential": {"lattice_angstrom": [[8.029, 0.0, 0.0], [0.0, 11.333, 0.0], [-3.22, -3.095, 37.68]], "species": ["Sb", "Sb", "Y", "Sb", "Y", "Y", "Y", "As", "Y", "Y", "As", "As", "As", "Al", "As", "As", "Ga", "As", "Ga", "As", "Ga", "Ga", "Al", "Al", "Al", "As", "Al", "As", "As", "As", "Ga", "As", "Ga", "As", "Ga", "As", "Ga", "As", "Al", "Al", "Al", "Al", "As", "As", "As", "As", "Ga", "As", "Ga", "As", "Ga", "As", "Ga", "As", "Al", "Al", "Al", "Al", "As", "As", "As", "As", "Ga", "As", "Ga", "As", "Ga", "As", "Ga", "As", "Al", "Al", "Al", "Al", "As", "As", "As", "As", "Ga", "As", "Ga", "As", "Ga", "As", "Ga", "As", "As", "As", "As", "Al", "As", "Al", "Al", "Al", "Ga", "Ga", "As", "Ga", "As", "Ga", "As", "As", "As", "Al", "Sb", "Y", "Y", "As", "Y", "As", "Y", "Y", "Sb", "Sb", "Y", "Sb", "Y", "Y", "Y", "Sb", "Sb", "Sb", "Y", "Y", "Y", "Sb", "Sb", "Sb", "Y", "Y", "Y", "Sb", "Sb", "Sb"], "cartesian_positions_angstrom": [[6.35, 3.531, -14.779], [1.093, 11.308, -14.319], [1.545, 5.305, -14.233], [3.81, 7.464, -14.451], [3.755, 1.851, -14.401], [6.252, 9.552, -14.366], [5.777, 5.789, -12.791], [4.675, 11.209, -12.574], [7.084, 1.624, -12.527], [2.798, 9.212, -12.218], [-0.014, 4.385, -11.949], [8.105, 9.99, -12.164], [3.711, 4.15, -12.293], [1.874, 3.115, -11.392], [2.04, 7.225, -10.195], [5.933, 7.188, -10.293], [4.224, 11.475, -10.078], [1.991, 1.281, -9.907], [0.006, 5.855, -9.961], [6.124, 1.596, -9.924], [3.926, 5.676, -10.018], [7.937, 11.266, -9.912], [2.044, 8.452, -8.072], [5.967, 8.427, -8.101], [2.002, 2.853, -7.978], [4.02, 9.922, -8.118], [6.081, 2.918, -7.933], [0.036, 4.323, -8.028], [4.018, 4.232, -8.039], [8.015, 9.797, -8.004], [8.029, 0.0, -6.022], [6.022, 7.089, -6.022], [8.029, 5.667, -6.022], [6.022, 1.422, -6.022], [4.015, 0.0, -6.022], [2.007, 7.089, -6.022], [4.015, 5.667, -6.022], [2.007, 1.422, -6.022], [6.022, 8.5, -4.015], [6.022, 2.833, -4.015], [2.007, 8.5, -4.015], [2.007, 2.833, -4.015], [8.029, 9.911, -4.015], [8.029, 4.245, -4.015], [4.015, 9.911, -4.015], [4.015, 4.245, -4.015], [8.029, 0.0, -2.007], [6.022, 7.089, -2.007], [8.029, 5.667, -2.007], [6.022, 1.422, -2.007], [4.015, 0.0, -2.007], [2.007, 7.089, -2.007], [4.015, 5.667, -2.007], [2.007, 1.422, -2.007], [6.022, 8.5, 0.0], [6.022, 2.833, 0.0], [2.007, 8.5, 0.0], [2.007, 2.833, 0.0], [8.029, 9.911, 0.0], [8.029, 4.245, 0.0], [4.015, 9.911, 0.0], [4.015, 4.245, 0.0], [8.029, 0.0, 2.007], [6.022, 7.089, 2.007], [8.029, 5.667, 2.007], [6.022, 1.422, 2.007], [4.015, 0.0, 2.007], [2.007, 7.089, 2.007], [4.015, 5.667, 2.007], [2.007, 1.422, 2.007], [6.022, 8.5, 4.015], [6.022, 2.833, 4.015], [2.007, 8.5, 4.015], [2.007, 2.833, 4.015], [8.029, 9.911, 4.015], [8.029, 4.245, 4.015], [4.015, 9.911, 4.015], [4.015, 4.245, 4.015], [8.029, 0.0, 6.022], [6.022, 7.089, 6.022], [8.029, 5.667, 6.022], [6.022, 1.422, 6.022], [4.015, 0.0, 6.022], [2.007, 7.089, 6.022], [4.015, 5.667, 6.022], [2.007, 1.422, 6.022], [0.015, 4.221, 7.939], [4.021, 9.869, 7.991], [8.03, 9.822, 8.036], [5.948, 2.919, 7.939], [3.98, 4.34, 8.126], [2.057, 8.474, 8.093], [5.988, 8.441, 8.101], [2.055, 2.799, 8.095], [8.022, 0.334, 9.583], [8.008, 5.765, 9.777], [5.829, 1.315, 9.731], [3.942, 10.966, 10.186], [2.082, 1.365, 10.105], [4.141, 5.631, 10.291], [2.082, 7.108, 10.272], [6.054, 7.241, 10.291], [0.086, 4.141, 11.54], [6.267, 2.591, 11.699], [4.168, 4.077, 12.572], [4.541, 9.937, 12.846], [7.624, 6.551, 12.78], [2.064, 8.064, 12.728], [1.536, 2.244, 12.796], [7.032, 0.572, 13.051], [0.423, 10.106, 14.716], [3.202, 6.124, 14.748], [3.135, 0.475, 14.813], [5.892, 8.061, 14.83], [5.809, 2.379, 14.932], [0.497, 4.347, 14.962], [1.815, 2.448, 16.942], [4.48, 9.916, 16.948], [7.203, 6.172, 16.947], [4.484, 4.321, 17.002], [7.139, 0.527, 17.016], [1.84, 8.066, 16.834], [5.817, 2.453, 19.13], [0.498, 9.933, 18.959], [3.144, 6.199, 19.075], [0.458, 4.322, 19.092], [3.172, 0.513, 18.965], [5.833, 8.028, 19.053], [1.853, 2.397, 21.014], [4.444, 9.904, 21.041], [7.093, 6.154, 21.166], [4.534, 4.243, 21.539], [7.178, 0.474, 21.138], [1.733, 8.101, 21.121]]}, "structure_relaxed_in_r2scan": {"lattice_angstrom": [[8.029, 0.0, 0.0], [0.0, 11.333, 0.0], [-3.182, -3.048, 37.7]], "species": ["Sb", "Sb", "Y", "Sb", "Y", "Y", "Y", "As", "Y", "Y", "As", "As", "As", "Al", "As", "As", "Ga", "As", "Ga", "As", "Ga", "Ga", "Al", "Al", "Al", "As", "Al", "As", "As", "As", "Ga", "As", "Ga", "As", "Ga", "As", "Ga", "As", "Al", "Al", "Al", "Al", "As", "As", "As", "As", "Ga", "As", "Ga", "As", "Ga", "As", "Ga", "As", "Al", "Al", "Al", "Al", "As", "As", "As", "As", "Ga", "As", "Ga", "As", "Ga", "As", "Ga", "As", "Al", "Al", "Al", "Al", "As", "As", "As", "As", "Ga", "As", "Ga", "As", "Ga", "As", "Ga", "As", "As", "As", "As", "Al", "As", "Al", "Al", "Al", "Ga", "Ga", "As", "Ga", "As", "Ga", "As", "As", "As", "Al", "Sb", "Y", "Y", "As", "Y", "As", "Y", "Y", "Sb", "Sb", "Y", "Sb", "Y", "Y", "Y", "Sb", "Sb", "Sb", "Y", "Y", "Y", "Sb", "Sb", "Sb", "Y", "Y", "Y", "Sb", "Sb", "Sb"], "cartesian_positions_angstrom": [[6.309, 3.496, -14.806], [1.003, 11.139, -14.411], [1.535, 5.181, -14.165], [3.807, 7.398, -14.452], [3.64, 1.766, -14.397], [6.236, 9.496, -14.34], [5.775, 5.717, -12.757], [4.61, 11.146, -12.569], [7.039, 1.638, -12.541], [2.68, 9.19, -12.318], [-0.004, 4.357, -11.871], [8.036, 10.024, -12.117], [3.735, 4.157, -12.126], [1.862, 2.765, -11.935], [2.057, 7.237, -10.183], [5.966, 7.203, -10.262], [4.178, 11.49, -10.069], [1.996, 1.36, -9.941], [0.025, 5.848, -9.96], [6.12, 1.565, -9.913], [3.94, 5.668, -10.04], [7.991, 11.308, -9.885], [2.057, 8.467, -8.071], [5.979, 8.433, -8.107], [2.01, 2.862, -8.006], [4.033, 9.934, -8.101], [6.076, 2.923, -7.949], [0.04, 4.326, -8.018], [4.021, 4.258, -8.032], [8.025, 9.806, -7.992], [8.029, 0.0, -6.022], [6.022, 7.089, -6.022], [8.029, 5.667, -6.022], [6.022, 1.422, -6.022], [4.015, 0.0, -6.022], [2.007, 7.089, -6.022], [4.015, 5.667, -6.022], [2.007, 1.422, -6.022], [6.022, 8.5, -4.015], [6.022, 2.833, -4.015], [2.007, 8.5, -4.015], [2.007, 2.833, -4.015], [8.029, 9.911, -4.015], [8.029, 4.245, -4.015], [4.015, 9.911, -4.015], [4.015, 4.245, -4.015], [8.029, 0.0, -2.007], [6.022, 7.089, -2.007], [8.029, 5.667, -2.007], [6.022, 1.422, -2.007], [4.015, 0.0, -2.007], [2.007, 7.089, -2.007], [4.015, 5.667, -2.007], [2.007, 1.422, -2.007], [6.022, 8.5, 0.0], [6.022, 2.833, 0.0], [2.007, 8.5, 0.0], [2.007, 2.833, 0.0], [8.029, 9.911, 0.0], [8.029, 4.245, 0.0], [4.015, 9.911, 0.0], [4.015, 4.245, 0.0], [8.029, 0.0, 2.007], [6.022, 7.089, 2.007], [8.029, 5.667, 2.007], [6.022, 1.422, 2.007], [4.015, 0.0, 2.007], [2.007, 7.089, 2.007], [4.015, 5.667, 2.007], [2.007, 1.422, 2.007], [6.022, 8.5, 4.015], [6.022, 2.833, 4.015], [2.007, 8.5, 4.015], [2.007, 2.833, 4.015], [8.029, 9.911, 4.015], [8.029, 4.245, 4.015], [4.015, 9.911, 4.015], [4.015, 4.245, 4.015], [8.029, 0.0, 6.022], [6.022, 7.089, 6.022], [8.029, 5.667, 6.022], [6.022, 1.422, 6.022], [4.015, 0.0, 6.022], [2.007, 7.089, 6.022], [4.015, 5.667, 6.022], [2.007, 1.422, 6.022], [0.018, 4.233, 7.942], [4.022, 9.882, 7.989], [8.029, 9.832, 8.036], [5.959, 2.922, 7.944], [3.978, 4.337, 8.108], [2.055, 8.483, 8.097], [5.987, 8.45, 8.094], [2.047, 2.798, 8.096], [8.015, 0.329, 9.629], [7.974, 5.785, 9.786], [5.822, 1.331, 9.734], [3.959, 10.994, 10.191], [2.099, 1.36, 10.089], [4.131, 5.631, 10.267], [2.063, 7.092, 10.272], [6.012, 7.272, 10.291], [0.105, 4.115, 11.52], [6.285, 2.579, 11.711], [4.214, 4.124, 12.56], [4.497, 9.841, 12.818], [7.529, 6.474, 12.8], [2.007, 8.002, 12.684], [1.58, 2.229, 12.79], [7.047, 0.535, 13.005], [0.395, 10.09, 14.747], [3.174, 6.103, 14.761], [3.146, 0.432, 14.786], [5.874, 8.052, 14.848], [5.819, 2.322, 14.925], [0.487, 4.305, 14.963], [1.81, 2.402, 16.949], [4.475, 9.909, 16.958], [7.189, 6.156, 16.944], [4.477, 4.279, 16.975], [7.152, 0.505, 17.01], [1.831, 8.058, 16.837], [5.81, 2.433, 19.154], [0.484, 9.924, 19.013], [3.162, 6.164, 19.109], [0.462, 4.294, 19.073], [3.167, 0.493, 18.969], [5.849, 8.015, 19.069], [1.86, 2.415, 21.036], [4.476, 9.918, 21.063], [7.157, 6.129, 21.178], [4.53, 4.238, 21.48], [7.19, 0.474, 21.139], [1.774, 8.09, 21.131]]}}, {"contact_face": "(100)", "contact_strains_percent": [2.2, -3.8], "area_angstrom2": 113.8, "formula": "Al35As75Ga40Sb29Y33", "electron_barrier_eV": 0.94, "hole_barrier_eV": 0.8, "interface_energy_J_per_m2": 0.86, "k_mesh": [4, 2, 1], "largest_force_eV_per_angstrom": 0.054, "relaxation_settled": true, "thickest_mixed_layer_angstrom": 3.1, "contact_atoms": 62, "contact_atoms_over_3.6_angstrom_from_the_semiconductors": 38, "structure_from_the_learned_potential": {"lattice_angstrom": [[-8.029, 5.667, 0.0], [-4.015, -11.333, 0.0], [-5.265, -2.231, 46.533]], "species": ["As", "Sb", "Sb", "Y", "Y", "Y", "Y", "Y", "Sb", "Y", "Sb", "Sb", "Ga", "Ga", "As", "As", "As", "As", "Y", "Ga", "Ga", "Ga", "As", "Al", "Al", "Al", "As", "As", "Al", "As", "As", "Al", "As", "As", "As", "As", "Ga", "As", "Ga", "Ga", "Ga", "Ga", "Al", "Al", "Al", "Al", "Al", "As", "As", "As", "As", "As", "Ga", "As", "Ga", "As", "Ga", "As", "Ga", "As", "Ga", "As", "Al", "Al", "Al", "Al", "Al", "As", "As", "As", "As", "As", "Ga", "As", "Ga", "As", "Ga", "As", "Ga", "As", "Ga", "As", "Al", "Al", "Al", "Al", "Al", "As", "As", "As", "As", "As", "Ga", "As", "Ga", "As", "Ga", "As", "Ga", "As", "Ga", "As", "Al", "Al", "Al", "Al", "Al", "As", "As", "As", "As", "As", "Ga", "As", "Ga", "As", "Ga", "As", "Ga", "As", "Ga", "As", "As", "As", "As", "As", "As", "Al", "Al", "Al", "Al", "Al", "Ga", "Ga", "Ga", "Ga", "As", "Ga", "As", "As", "As", "As", "Al", "Al", "As", "As", "As", "As", "Al", "Al", "As", "Al", "Ga", "Ga", "Ga", "As", "As", "As", "Ga", "As", "As", "Y", "Y", "Ga", "Sb", "Y", "Y", "Sb", "Y", "Y", "Y", "Y", "Sb", "Sb", "Sb", "Sb", "Y", "Y", "Y", "Y", "Y", "Y", "Sb", "Sb", "Sb", "Sb", "Sb", "Sb", "Y", "Y", "Y", "Y", "Y", "Y", "Sb", "Sb", "Sb", "Sb", "Sb", "Sb", "Y", "Y", "Y", "Y", "Y", "Y", "Sb", "Sb", "Sb", "Sb", "Sb", "Sb"], "cartesian_positions_angstrom": [[-10.812, -4.803, -17.15], [-8.703, 0.89, -17.014], [-4.552, 3.045, -16.845], [-7.579, 3.858, -17.042], [-5.564, -9.446, -16.952], [-3.625, -3.761, -16.856], [-7.798, -5.469, -16.909], [-5.65, 0.249, -16.793], [-4.72, -6.582, -16.719], [-9.865, -2.165, -16.64], [-2.71, -0.9, -16.595], [-6.648, -2.658, -16.56], [-3.124, -6.493, -14.292], [-5.888, -3.951, -14.24], [-5.868, 1.306, -14.129], [-9.741, -4.043, -14.064], [-3.226, -3.948, -14.053], [-5.831, -9.679, -14.068], [-8.584, 0.666, -14.07], [-3.692, 0.109, -14.025], [-7.79, -5.623, -13.895], [-11.814, -5.244, -13.714], [-8.032, 4.108, -12.263], [-5.942, 2.745, -12.151], [-6.126, -2.696, -12.065], [-2.254, -2.769, -12.065], [-3.965, -7.166, -12.039], [-8.122, -1.316, -12.071], [-5.969, -8.483, -11.971], [-4.101, -1.256, -12.011], [-7.994, -7.112, -11.996], [-9.966, -2.877, -11.894], [-6.016, -4.207, -10.096], [-1.993, -4.208, -10.082], [-6.035, 1.475, -10.038], [-1.966, 1.385, -10.021], [-4.0, -5.632, -10.109], [-10.042, -4.35, -9.98], [-8.036, 5.555, -10.074], [-8.016, -0.0, -10.029], [-7.994, -5.676, -9.987], [-4.029, 0.082, -9.971], [-6.03, -2.84, -8.043], [-2.03, -2.836, -8.034], [-10.055, -2.841, -8.029], [-5.974, -8.509, -8.024], [-6.014, 2.847, -8.015], [-4.004, -7.056, -8.068], [-8.039, -1.425, -8.03], [-4.031, -1.418, -8.03], [-8.041, 4.212, -8.029], [-7.996, -7.116, -8.012], [-8.029, -5.667, -6.022], [-6.022, 1.422, -6.022], [-8.029, 0.0, -6.022], [-10.037, -4.245, -6.022], [-4.015, -5.667, -6.022], [-6.022, -9.911, -6.022], [-4.015, 0.0, -6.022], [-6.022, -4.245, -6.022], [0.0, 0.0, -6.022], [-2.007, -4.245, -6.022], [-6.022, 2.833, -4.015], [-10.037, -2.833, -4.015], [-6.022, -8.5, -4.015], [-6.022, -2.833, -4.015], [-2.007, -2.833, -4.015], [-8.029, -7.089, -4.015], [-8.029, -1.422, -4.015], [-4.015, -7.089, -4.015], [-4.015, -1.422, -4.015], [-8.029, 4.245, -4.015], [-8.029, -5.667, -2.007], [-6.022, 1.422, -2.007], [-8.029, 0.0, -2.007], [-10.037, -4.245, -2.007], [-4.015, -5.667, -2.007], [-6.022, -9.911, -2.007], [-4.015, 0.0, -2.007], [-6.022, -4.245, -2.007], [0.0, 0.0, -2.007], [-2.007, -4.245, -2.007], [-6.022, 2.833, 0.0], [-10.037, -2.833, 0.0], [-6.022, -8.5, 0.0], [-6.022, -2.833, 0.0], [-2.007, -2.833, 0.0], [-8.029, -7.089, 0.0], [-8.029, -1.422, 0.0], [-4.015, -7.089, 0.0], [-4.015, -1.422, 0.0], [-8.029, 4.245, 0.0], [-8.029, -5.667, 2.007], [-6.022, 1.422, 2.007], [-8.029, 0.0, 2.007], [-10.037, -4.245, 2.007], [-4.015, -5.667, 2.007], [-6.022, -9.911, 2.007], [-4.015, 0.0, 2.007], [-6.022, -4.245, 2.007], [0.0, 0.0, 2.007], [-2.007, -4.245, 2.007], [-6.022, 2.833, 4.015], [-10.037, -2.833, 4.015], [-6.022, -8.5, 4.015], [-6.022, -2.833, 4.015], [-2.007, -2.833, 4.015], [-8.029, -7.089, 4.015], [-8.029, -1.422, 4.015], [-4.015, -7.089, 4.015], [-4.015, -1.422, 4.015], [-8.029, 4.245, 4.015], [-8.029, -5.667, 6.022], [-6.022, 1.422, 6.022], [-8.029, 0.0, 6.022], [-10.037, -4.245, 6.022], [-4.015, -5.667, 6.022], [-6.022, -9.911, 6.022], [-4.015, 0.0, 6.022], [-6.022, -4.245, 6.022], [0.0, 0.0, 6.022], [-2.007, -4.245, 6.022], [-8.034, -1.416, 8.034], [-8.024, -7.102, 8.031], [-4.016, -7.076, 8.037], [-4.028, -1.433, 8.039], [-8.033, 4.229, 8.052], [-6.013, -8.496, 8.007], [-10.046, -2.824, 8.008], [-6.029, -2.832, 8.02], [-6.024, 2.832, 8.029], [-2.015, -2.847, 8.056], [-8.035, 0.055, 10.0], [-8.012, -5.671, 10.03], [-4.074, -0.016, 10.049], [-4.031, -5.676, 10.062], [-2.022, 1.326, 9.946], [-7.999, 5.627, 10.086], [-10.021, -4.275, 9.979], [-6.024, -4.239, 10.034], [-6.035, 1.469, 10.08], [-2.027, -4.225, 10.117], [-6.045, -8.584, 11.863], [-10.087, -2.829, 11.918], [-8.037, -1.356, 12.033], [-4.042, -7.114, 12.032], [-7.999, -7.06, 12.066], [-4.011, -1.404, 12.09], [-5.973, -2.856, 12.047], [-1.986, -2.79, 12.136], [-8.012, 4.306, 12.194], [-6.01, 2.849, 12.14], [-4.135, 0.037, 14.086], [-8.067, 0.37, 14.127], [-0.152, 0.214, 14.159], [-10.184, -4.122, 14.049], [-2.173, 1.574, 14.095], [-5.962, -4.191, 14.117], [-8.241, -5.782, 14.278], [-5.98, 1.584, 14.241], [-1.857, -3.607, 14.396], [-5.553, -6.925, 14.411], [-8.098, -2.522, 14.592], [-2.438, -5.947, 15.028], [-3.933, -1.125, 16.718], [-4.812, -3.996, 16.891], [-0.928, -2.298, 17.019], [-3.906, -10.808, 17.08], [-2.865, 1.667, 17.148], [-6.919, -0.132, 17.278], [-8.844, -5.928, 17.264], [-2.858, -7.914, 17.319], [-5.876, 2.65, 17.332], [-5.813, -6.842, 17.39], [-7.848, -3.049, 17.498], [-1.904, -5.045, 17.597], [-5.89, -6.889, 20.416], [-3.936, -10.728, 20.323], [-5.911, 2.563, 20.416], [-3.903, -1.217, 20.256], [-1.917, -5.051, 20.542], [-7.905, -3.115, 20.511], [-0.931, -2.206, 20.264], [-6.895, -0.279, 20.364], [-4.906, -4.041, 20.229], [-2.909, -7.902, 20.414], [-8.918, -5.939, 20.366], [-2.891, 1.606, 20.296], [-2.901, 1.586, 23.47], [-0.896, -2.176, 23.416], [-6.898, -0.29, 23.455], [-4.91, -4.063, 23.376], [-2.906, -7.86, 23.508], [-8.936, -5.952, 23.473], [-1.903, -5.014, 23.567], [-7.92, -3.119, 23.583], [-5.92, -6.904, 23.464], [-3.913, -10.684, 23.48], [-5.908, 2.547, 23.519], [-3.9, -1.238, 23.382], [-3.92, -1.252, 26.532], [-1.881, -4.994, 26.63], [-7.981, -3.11, 26.687], [-5.931, -6.933, 26.517], [-3.894, -10.68, 26.638], [-5.871, 2.534, 26.649], [-2.914, -7.839, 26.623], [-8.935, -5.952, 26.576], [-2.887, 1.564, 26.648], [-0.865, -2.159, 26.542], [-6.929, -0.29, 26.522], [-4.958, -4.085, 26.489]]}, "structure_relaxed_in_r2scan": {"lattice_angstrom": [[-8.029, 5.667, 0.0], [-4.015, -11.333, 0.0], [-5.261, -2.221, 46.552]], "species": ["As", "Sb", "Sb", "Y", "Y", "Y", "Y", "Y", "Sb", "Y", "Sb", "Sb", "Ga", "Ga", "As", "As", "As", "As", "Y", "Ga", "Ga", "Ga", "As", "Al", "Al", "Al", "As", "As", "Al", "As", "As", "Al", "As", "As", "As", "As", "Ga", "As", "Ga", "Ga", "Ga", "Ga", "Al", "Al", "Al", "Al", "Al", "As", "As", "As", "As", "As", "Ga", "As", "Ga", "As", "Ga", "As", "Ga", "As", "Ga", "As", "Al", "Al", "Al", "Al", "Al", "As", "As", "As", "As", "As", "Ga", "As", "Ga", "As", "Ga", "As", "Ga", "As", "Ga", "As", "Al", "Al", "Al", "Al", "Al", "As", "As", "As", "As", "As", "Ga", "As", "Ga", "As", "Ga", "As", "Ga", "As", "Ga", "As", "Al", "Al", "Al", "Al", "Al", "As", "As", "As", "As", "As", "Ga", "As", "Ga", "As", "Ga", "As", "Ga", "As", "Ga", "As", "As", "As", "As", "As", "As", "Al", "Al", "Al", "Al", "Al", "Ga", "Ga", "Ga", "Ga", "As", "Ga", "As", "As", "As", "As", "Al", "Al", "As", "As", "As", "As", "Al", "Al", "As", "Al", "Ga", "Ga", "Ga", "As", "As", "As", "Ga", "As", "As", "Y", "Y", "Ga", "Sb", "Y", "Y", "Sb", "Y", "Y", "Y", "Y", "Sb", "Sb", "Sb", "Sb", "Y", "Y", "Y", "Y", "Y", "Y", "Sb", "Sb", "Sb", "Sb", "Sb", "Sb", "Y", "Y", "Y", "Y", "Y", "Y", "Sb", "Sb", "Sb", "Sb", "Sb", "Sb", "Y", "Y", "Y", "Y", "Y", "Y", "Sb", "Sb", "Sb", "Sb", "Sb", "Sb"], "cartesian_positions_angstrom": [[-10.845, -4.812, -17.116], [-8.683, 0.881, -16.991], [-4.596, 3.044, -16.822], [-7.602, 3.852, -17.058], [-5.586, -9.442, -16.947], [-3.603, -3.77, -16.846], [-7.785, -5.51, -16.938], [-5.655, 0.221, -16.784], [-4.709, -6.595, -16.677], [-9.838, -2.162, -16.618], [-2.708, -0.91, -16.568], [-6.644, -2.694, -16.555], [-3.112, -6.454, -14.302], [-5.9, -3.948, -14.252], [-5.856, 1.275, -14.104], [-9.761, -4.034, -14.064], [-3.208, -3.934, -14.05], [-5.832, -9.682, -14.055], [-8.575, 0.683, -14.04], [-3.667, 0.098, -14.028], [-7.803, -5.593, -13.874], [-11.821, -5.253, -13.734], [-8.042, 4.099, -12.248], [-5.943, 2.74, -12.154], [-6.128, -2.702, -12.058], [-2.247, -2.786, -12.042], [-3.961, -7.132, -12.037], [-8.103, -1.308, -12.042], [-5.96, -8.467, -11.978], [-4.096, -1.275, -12.014], [-8.0, -7.108, -11.993], [-9.963, -2.852, -11.91], [-6.019, -4.209, -10.086], [-1.995, -4.21, -10.055], [-6.039, 1.479, -10.036], [-1.972, 1.391, -10.026], [-3.998, -5.629, -10.102], [-10.047, -4.339, -9.99], [-8.039, 5.564, -10.08], [-8.015, 0.01, -10.018], [-8.0, -5.673, -9.995], [-4.037, 0.083, -9.991], [-6.03, -2.836, -8.043], [-2.028, -2.826, -8.03], [-10.057, -2.842, -8.033], [-5.977, -8.507, -8.028], [-6.011, 2.849, -8.021], [-4.005, -7.052, -8.062], [-8.042, -1.422, -8.024], [-4.031, -1.409, -8.032], [-8.037, 4.223, -8.025], [-7.995, -7.105, -8.009], [-8.029, -5.667, -6.022], [-6.022, 1.422, -6.022], [-8.029, 0.0, -6.022], [-10.037, -4.245, -6.022], [-4.015, -5.667, -6.022], [-6.022, -9.911, -6.022], [-4.015, 0.0, -6.022], [-6.022, -4.245, -6.022], [0.0, 0.0, -6.022], [-2.007, -4.245, -6.022], [-6.022, 2.833, -4.015], [-10.037, -2.833, -4.015], [-6.022, -8.5, -4.015], [-6.022, -2.833, -4.015], [-2.007, -2.833, -4.015], [-8.029, -7.089, -4.015], [-8.029, -1.422, -4.015], [-4.015, -7.089, -4.015], [-4.015, -1.422, -4.015], [-8.029, 4.245, -4.015], [-8.029, -5.667, -2.007], [-6.022, 1.422, -2.007], [-8.029, 0.0, -2.007], [-10.037, -4.245, -2.007], [-4.015, -5.667, -2.007], [-6.022, -9.911, -2.007], [-4.015, 0.0, -2.007], [-6.022, -4.245, -2.007], [0.0, 0.0, -2.007], [-2.007, -4.245, -2.007], [-6.022, 2.833, 0.0], [-10.037, -2.833, 0.0], [-6.022, -8.5, 0.0], [-6.022, -2.833, 0.0], [-2.007, -2.833, 0.0], [-8.029, -7.089, 0.0], [-8.029, -1.422, 0.0], [-4.015, -7.089, 0.0], [-4.015, -1.422, 0.0], [-8.029, 4.245, 0.0], [-8.029, -5.667, 2.007], [-6.022, 1.422, 2.007], [-8.029, 0.0, 2.007], [-10.037, -4.245, 2.007], [-4.015, -5.667, 2.007], [-6.022, -9.911, 2.007], [-4.015, 0.0, 2.007], [-6.022, -4.245, 2.007], [0.0, 0.0, 2.007], [-2.007, -4.245, 2.007], [-6.022, 2.833, 4.015], [-10.037, -2.833, 4.015], [-6.022, -8.5, 4.015], [-6.022, -2.833, 4.015], [-2.007, -2.833, 4.015], [-8.029, -7.089, 4.015], [-8.029, -1.422, 4.015], [-4.015, -7.089, 4.015], [-4.015, -1.422, 4.015], [-8.029, 4.245, 4.015], [-8.029, -5.667, 6.022], [-6.022, 1.422, 6.022], [-8.029, 0.0, 6.022], [-10.037, -4.245, 6.022], [-4.015, -5.667, 6.022], [-6.022, -9.911, 6.022], [-4.015, 0.0, 6.022], [-6.022, -4.245, 6.022], [0.0, 0.0, 6.022], [-2.007, -4.245, 6.022], [-8.032, -1.406, 8.029], [-8.02, -7.091, 8.024], [-4.012, -7.074, 8.024], [-4.028, -1.429, 8.032], [-8.032, 4.234, 8.046], [-6.014, -8.494, 8.009], [-10.038, -2.822, 8.01], [-6.031, -2.828, 8.024], [-6.019, 2.837, 8.027], [-2.015, -2.846, 8.056], [-8.025, 0.064, 10.0], [-8.004, -5.679, 10.038], [-4.072, -0.019, 10.052], [-4.04, -5.673, 10.046], [-2.024, 1.318, 9.932], [-7.998, 5.637, 10.083], [-10.014, -4.281, 9.966], [-6.026, -4.234, 10.029], [-6.025, 1.473, 10.059], [-2.027, -4.235, 10.097], [-6.045, -8.584, 11.843], [-10.077, -2.836, 11.905], [-8.036, -1.368, 12.006], [-4.037, -7.117, 11.996], [-7.984, -7.059, 12.061], [-4.005, -1.42, 12.074], [-5.974, -2.868, 12.058], [-1.977, -2.8, 12.115], [-8.007, 4.305, 12.174], [-5.998, 2.834, 12.132], [-4.13, 0.036, 14.061], [-8.036, 0.342, 14.132], [-0.149, 0.227, 14.138], [-10.155, -4.148, 14.0], [-2.169, 1.576, 14.076], [-5.953, -4.182, 14.13], [-8.231, -5.78, 14.264], [-5.977, 1.574, 14.214], [-1.775, -3.597, 14.376], [-5.514, -6.904, 14.388], [-8.109, -2.523, 14.582], [-2.461, -5.896, 15.012], [-3.969, -1.145, 16.682], [-4.921, -3.992, 17.025], [-0.941, -2.263, 17.056], [-3.917, -10.783, 17.059], [-2.922, 1.653, 17.147], [-6.964, -0.128, 17.269], [-8.854, -5.945, 17.293], [-2.867, -7.879, 17.354], [-5.903, 2.664, 17.404], [-5.824, -6.872, 17.359], [-7.894, -3.046, 17.48], [-1.939, -5.019, 17.582], [-5.899, -6.889, 20.415], [-3.915, -10.729, 20.362], [-5.898, 2.558, 20.448], [-3.895, -1.219, 20.325], [-1.912, -5.026, 20.535], [-7.908, -3.113, 20.503], [-0.927, -2.192, 20.296], [-6.897, -0.275, 20.37], [-4.91, -4.036, 20.267], [-2.914, -7.892, 20.425], [-8.902, -5.939, 20.401], [-2.874, 1.592, 20.301], [-2.893, 1.585, 23.499], [-0.894, -2.177, 23.447], [-6.911, -0.286, 23.471], [-4.921, -4.062, 23.416], [-2.912, -7.852, 23.526], [-8.922, -5.956, 23.496], [-1.91, -5.008, 23.569], [-7.93, -3.114, 23.575], [-5.914, -6.911, 23.473], [-3.901, -10.685, 23.494], [-5.9, 2.546, 23.543], [-3.907, -1.239, 23.425], [-3.924, -1.25, 26.584], [-1.883, -4.993, 26.641], [-7.967, -3.112, 26.656], [-5.929, -6.937, 26.554], [-3.897, -10.679, 26.629], [-5.878, 2.537, 26.657], [-2.905, -7.836, 26.652], [-8.927, -5.954, 26.615], [-2.884, 1.555, 26.665], [-0.865, -2.157, 26.561], [-6.932, -0.285, 26.556], [-4.951, -4.091, 26.51]]}}], "notes_on_the_results": {"notes": ["in cells 1 and 2 the two interfaces together are rich in the semiconductor's anions, as the search could choose among a face's endings and add atoms; a real contact with fewer to draw on could have another barrier", "in 1 of its 3 cells the two crystals have mixed, so the interface isn't abrupt: the barrier there is that of the mixed layer found, and not of the contact's own crystal and face, and the interface energy includes the heat of that reaction, as far as this thin cell and short search let it go", "the search could add or remove atoms at the chemical potentials given, as if from a reservoir, and the interface energy includes what that gained; had the two crystals been their only source, with pure elements left over or the alloy's proportions shifted, the same cells would give 1.28 J/m², or less if those elements reacted in turn"]}, "run_times": ["structure search with the learned potential PET-MAD, 3 runs (134 to 212 atoms): 548 to 715 s each on 16 vCPUs (AMD EPYC).", "r²SCAN relaxation in our DFT code, 2 runs (134 to 144 atoms): 186 to 303 s each on 16 vCPUs (AMD EPYC).", "r²SCAN single point in our DFT code (144 atoms): 933 s on 16 vCPUs (Intel Xeon).", "r²SCAN single point in our DFT code (134 atoms): 143 s on 16 vCPUs (AMD EPYC).", "r²SCAN relaxation in our DFT code (212 atoms): 190 s on 60 vCPUs (AMD EPYC).", "r²SCAN single point in our DFT code (212 atoms): 155 s on 60 vCPUs (AMD EPYC)."]}